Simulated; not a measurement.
{"formula": "Mn5V2O8(OH)4", "space_group": "C2/m", "property": "relaxed structure and formation energy", "method": {"name": "r²SCAN+U (U = 1.7 eV on Mn and 1 eV on V)", "program": "dft", "known_error": "On oxides and halides with a U in our tests, it missed measured formation enthalpies by 0.03 eV per atom and volumes by 1% on average. Its competing phases and elements may have used any of our builds. Put on one zero, their energies agreed within 0.13 meV per atom in nine of ten, but about one magnetic run in fifty ended in another state."}, "notes": ["The hull is built from a list of measured and predicted phases of these elements, in the same method. Most of those were relaxed by a learned potential and then loosely by DFT, which in a few left the potential's cell as it was.", "The energies of the metals with a U, and of O₂, F₂ and Cl₂, each have a shift that is fitted to measured formation enthalpies.", "A label such as Mn1 counts that element's sites, in the structure's order.", "The formation energy is relative to Mn's fitted energy, V's fitted energy, O₂'s fitted energy and H₂ molecules.", "Our list of phases has no other structure of this formula, so none was compared.", "The relaxed crystal is itself among the listed phases, one from the Materials Project.", "Its gap is called direct or indirect in the zone of the magnetic cell, which is twice as large as the crystal's primitive cell and folds its bands.", "In our tests on oxides of divalent Mn or Ni, the gap in r²SCAN with a U was mostly too narrow, by up to 1.8 eV.", "r²SCAN+U can choose the wrong magnetic order, or give one to a crystal that really has none."], "values": {"formation_energy_eV_per_atom": -1.962, "energy_above_hull_meV_per_atom": 0, "band_gap_eV": 1.95, "gap_is_direct": true, "least_direct_gap_eV": 1.95, "density_g_per_cm3": 3.89, "volume_Å3_per_atom": 10.62, "magnetic_order": "antiferromagnetic", "kind_of_order_is_decided_in_this_method": true, "net_moment_μB_per_formula_unit": 0.0, "dimensions_of_bonding": 3, "is_polar": false, "nearest_neighbours_Å": {"O–H": 0.97, "V–O": 1.72, "Mn–O": 2.09}, "neighbours": {"Mn1 and Mn3": "6 O at 2.09 to 2.27 Å [MnO₆ octahedron, angles 77 to 103°]", "Mn2": "6 O (2 at 2.13, 2 at 2.14 and 2 at 2.24 Å) and 1 Mn at 2.89 Å [MnO₆ octahedron, angles 78 to 95°]", "V": "4 O (2 at 1.72, 1 at 1.73 and 1 at 1.75 Å) [VO₄ tetrahedron]", "O1": "1 V at 1.75 Å and 3 Mn (1 at 2.26 and 2 at 2.27 Å)", "O2 and O4": "1 V at 1.72 to 1.73 Å and 2 Mn at 2.14 to 2.24 Å", "O3": "1 H at 0.97 Å and 3 Mn (1 at 2.09, 1 at 2.13 and 1 at 2.15 Å)", "H": "1 O at 0.97 Å, facing 1 O at 2.09 Å (O–H···O 151°)"}, "shortest_distances_of_other_pairs_Å": {"Mn–V": 3.5, "V–V": 3.62}, "lowest_mixture_of_other_formulas": [{"formula": "Mn2VO4(OH)", "space_group": "Pnma", "share_of_atoms": 0.783, "formation_energy_eV_per_atom": -2.081, "structure_is_from": "the Materials Project"}, {"formula": "Mn(OH)2", "space_group": "P-3m1", "share_of_atoms": 0.217, "formation_energy_eV_per_atom": -1.47, "structure_is_from": "the Materials Project"}], "energy_above_that_mixture_meV_per_atom": -13}, "measured": ["Measured: density 3.92 g/cm³ (reppiaite, measured specific gravity).", "Measured: density 3.91 g/cm³ (reppiaite).", "Measured: density 3.846 g/cm³ (reppiaite, single crystal, calculated from X-ray cell)."], "structure": {"cell": {"a": 9.624, "b": 9.55, "c": 5.363, "beta": 97.79}, "sites": [["Mn", "2a", 0, 0, 0], ["Mn", "4g", 0, 0.3486, 0], ["Mn", "4h", 0, 0.1833, 0.5], ["V", "4i", 0.3101, 0, 0.4492], ["O", "4i", 0.1272, 0, 0.3859], ["O", "4i", 0.3763, 0, 0.1656], ["O", "8j", 0.1074, 0.1754, 0.8646], ["O", "8j", 0.1332, 0.3545, 0.3761], ["H", "8j", 0.206, 0.1726, 0.8459]], "relaxed_in": "r²SCAN+U (U = 1.7 eV on Mn and 1 eV on V)", "before_relaxation": {"source": "a calculated one from the Materials Project", "space_group": "C2/m", "cell": {"a": 9.802, "b": 9.697, "c": 5.481, "beta": 99.23}, "sites": [["Mn", "2a", 0, 0, 0], ["Mn", "4g", 0, 0.3469, 0], ["Mn", "4h", 0, 0.1823, 0.5], ["V", "4i", 0.3124, 0, 0.4453], ["O", "4i", 0.1281, 0, 0.3846], ["O", "4i", 0.3742, 0, 0.1594], ["O", "8j", 0.1056, 0.1725, 0.8671], ["O", "8j", 0.1296, 0.3544, 0.3779], ["H", "8j", 0.2044, 0.1623, 0.8679]]}}, "notes_on_the_results": {"notes": ["DFT reaches this structure both by itself and after a learned potential has taken the relaxation's first steps. No distortion of lower symmetry was looked for, except any that an order of spins or orbitals brings, so the crystal may be unstable against one.", "Through its 6 O, Mn1 shares edges with 6 Mn, and corners with 2 V. Through its 6 O, Mn2 shares edges with 4 Mn, and corners with 4 V. Through its 6 O, Mn3 shares edges with 5 Mn, and corners with 4 V. Through its 4 O, V shares corners with 9 Mn.", "Occupations of the d shells' natural orbitals, out of 1 for each spin, with U = 1.7 eV on Mn and 1 eV on V: Mn1, majority 1.00 × 3, 0.99, 0.98 and minority 0.10, 0.08, 0.03 × 2, 0.02; Mn2, majority 0.99 × 3, 0.98, 0.97 and minority 0.10, 0.09, 0.03 × 3; Mn3, majority 1.00 × 2, 0.99, 0.98, 0.97 and minority 0.11, 0.08, 0.04, 0.02 × 2; V, 0.35 × 2, 0.34, 0.30, 0.29 in both spins."]}, "run_times": {"relaxation_and_ground_state": ["The learned potential PET-OMat, first guess at the structure, which DFT may not use (23 atoms): 8 s on 4 vCPUs (AMD EPYC).", "r²SCAN+U single point, 12 runs (23 atoms, 40 k-points, spin-polarised): from 17 s to 29 s (both of those: light settings) on 4 vCPUs (Intel Xeon), summing to 4.7 min.", "r²SCAN+U single point, 27 runs (spin-polarised): from 7 s (46 atoms, 20 k-points, light settings) to 85 s (46 atoms, 80 k-points) on 16 vCPUs (Intel Xeon), summing to 8.1 min.", "r²SCAN+U relaxation, 4 runs (spin-polarised): from 12 s (23 atoms, 24 k-points, 6 steps) to 29 s (23 atoms, 40 k-points, 6 steps) on 16 vCPUs (Intel Xeon), summing to 82 s.", "r²SCAN+U single point with band energies, 2 runs (46 atoms, 80 k-points, spin-polarised): 51 s (bands at 15 k-points) and 96 s (bands at 84 k-points) on 16 vCPUs (Intel Xeon).", "Together these used 3.5 vCPU-hours."]}}